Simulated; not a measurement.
{"formula": "C12H16Br2CuN2O3", "space_group": "P-1", "property": "refractive index and optical absorption", "method": {"name": "r²SCAN+rVV10 by independent particles, moved to HSE06's gap, without excitons, local fields, phonons or spin–orbit coupling", "program": "dft", "known_error": "We have no test on magnets, and in our tests on 54 other crystals with direct gaps over 1.2 eV, it missed the refractive index measured below the gap by 3% on average."}, "notes": ["The onsets share the error of HSE06's gap. In our tests on nine magnetic oxides of copper, HSE06's gap was always wider than the measured one, by 1.4 eV on average.", "The remaining notes are on the crystal's structure and ground state.", "r²SCAN binds monovalent Cu in oxides too weakly against divalent Cu and the metal, by about 0.1 eV for each Cu atom in our test against measurement. So it makes Cu₂O unstable against CuO and Cu, though the real one is stable. r²SCAN binds monovalent Cu in halides too weakly against divalent Cu and the metal, by 0.3 to 0.5 eV for each Cu atom in our tests against measurement. So it makes the real CuCl, CuBr and CuI unstable, and halides with less Cu too stable.", "Without a U, the gap in r²SCAN+rVV10 of a compound with moments on an open d shell can be several times too narrow.", "r²SCAN+rVV10 can choose the wrong magnetic order, or give one to a crystal that really has none."], "caution": "Some of these results are doubtful; see the notes after them.", "structure": {"cell": {"a": 7.877, "b": 9.68, "c": 11.141, "alpha": 74.25, "beta": 71.51, "gamma": 76.37}, "sites": [["N", "2i", 0.0121, 0.4883, 0.257], ["N", "2i", 0.2024, 0.1932, 0.0453], ["H", "2i", 0.0465, 0.8426, 0.6284], ["H", "2i", 0.0989, 0.9303, 0.295], ["H", "2i", 0.0921, 0.958, 0.7536], ["H", "2i", 0.0988, 0.2402, 0.5215], ["H", "2i", 0.1831, 0.8403, 0.088], ["H", "2i", 0.2211, 0.6819, 0.3582], ["H", "2i", 0.2596, 0.5244, 0.6874], ["H", "2i", 0.3315, 0.3278, 0.8816], ["H", "2i", 0.3449, 0.3464, 0.5433], ["H", "2i", 0.3691, 0.2789, 0.2267], ["H", "2i", 0.37, 0.8839, 0.859], ["H", "2i", 0.3789, 0.574, 0.1067], ["H", "2i", 0.3563, 0.0791, 0.386], ["H", "2i", 0.4298, 0.472, 0.2527], ["H", "2i", 0.4516, 0.1325, 0.7527], ["H", "2i", 0.5012, 0.1628, 0.3907], ["Cu", "2i", 0.0929, 0.3501, 0.1412], ["C", "2i", 0.0502, 0.0379, 0.2426], ["C", "2i", 0.0672, 0.3163, 0.5843], ["C", "2i", 0.1103, 0.6414, 0.3479], ["C", "2i", 0.1459, 0.543, 0.2693], ["C", "2i", 0.1618, 0.0599, 0.1044], ["C", "2i", 0.1593, 0.4734, 0.6754], ["C", "2i", 0.2045, 0.3757, 0.5954], ["C", "2i", 0.2201, 0.9466, 0.0389], ["C", "2i", 0.3045, 0.2174, 0.9222], ["C", "2i", 0.3241, 0.9712, 0.9113], ["C", "2i", 0.3348, 0.4915, 0.1941], ["C", "2i", 0.3688, 0.1091, 0.8519], ["O", "2i", 0.0645, 0.1471, 0.2997], ["O", "2i", 0.3424, 0.3619, 0.1542], ["O", "2i", 0.4028, 0.1711, 0.3519], ["Br", "2i", 0.1911, 0.6207, 0.912], ["Br", "2i", 0.3117, 0.8374, 0.4898]], "relaxed_in": "r²SCAN+rVV10", "starting_structure": "a measured one from the Crystallography Open Database"}, "values": {"refractive_index_at_long_wavelengths": 1.69, "electronic_permittivity": 2.85, "refractive_index_at_589_nm": 1.72, "refractive_index_at_589_nm_by_polarisation": {"at 48° from c": 1.62, "at 29° from a": 1.74, "at 42° from c": 1.78}, "birefringence_at_long_wavelengths": 0.152, "birefringence_at_589_nm": 0.162, "abbe_number": 33, "onset_of_direct_absorption_at_1_per_μm_eV": 3.55, "onset_above_band_gap_eV": 0.05, "onset_of_direct_absorption_at_10_per_μm_eV": 5.24, "direct_absorption_at_589_nm_per_μm": 0, "efficiency_of_an_ideal_solar_cell_0.5_μm_thick_by_direct_absorption_percent": 0.7}, "ground_state": {"method": "r²SCAN+rVV10", "program": "dft", "energy_above_hull_meV_per_atom": 206, "magnetic_order": "antiferromagnetic"}, "notes_on_the_results": {"notes": ["Every transition is moved up by 1.97 eV, which makes the least direct gap 3.50 eV, as in HSE06. That is also its band gap.", "The transition across r²SCAN+rVV10's least direct gap is forbidden or nearly so: its Kane energy 2|p|²/m is under 0.01 eV. The first transition at that point whose mean Kane energy is 1 eV or more lies 2.81 eV higher.", "Some polarisation reaches 1 per μm at 3.50 eV, and each has done so by 4.22 eV. But they don't all reach it at once until 5.41 eV.", "Up to 11 eV, the mean ε₂, smoothed by 0.1 eV, has peaks of 0.19 at 4.3 eV, 0.70 at 5.3 eV, 3.8 at 7.1 eV and 2.2 at 7.7 eV.", "The shift exceeds the gap that it corrects, so the strength of the absorption near the edge is uncertain. Where that absorption is strong, the index is uncertain too, even at long wavelengths. In a magnet one shift for all transitions is crude, and those within an ion's own shell, which colour many such crystals, are missing. Local fields, which are strong in a molecule or a molecular ion, would lower the index most along its bonds, and can halve the birefringence, though they hardly changed a carbonate's."]}, "run_times": {"this_property": ["HSE06 single point with band energies (144 atoms, 4 k-points, bands at 1 k-point, spin-polarised): 4.2 min on 32 vCPUs (Intel Xeon).", "r²SCAN+rVV10 single point with independent-particle optics (144 atoms, 32 k-points, 16-point k-mesh for the optics, 609 bands, k·p interpolation between the k-points, spin-polarised): 11 min on 16 vCPUs (Intel Xeon).", "r²SCAN+rVV10 single point with independent-particle optics (144 atoms, 32 k-points, 1 k-point for the optics, 188 empty bands, spin-polarised): 19 min on 16 vCPUs (Intel Xeon).", "Together these used 10 vCPU-hours."]}}